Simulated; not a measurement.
{"formula": "HfS2", "space_group": "P6_3/mmc", "property": "point defect", "of": {"defect": "N on S's site"}, "method": {"name": "HSE06 supercell at one k-point, with the atoms held where r²SCAN+rVV10 left them after a search in PBEsol, and corrected for its size", "program": "VASP 6.6.1, with our DFT code for the band gap and the permittivities, and pydefect 0.10.1 for the correction", "known_error": "Only two deep acceptors' levels were checked, which were 0.06 and 0.13 eV deeper than measured; it binds localised holes less deeply than our study in r²SCAN, by up to 2 eV in the widest gaps."}, "notes": ["Charges from +1 to −1 were calculated, in a supercell of 54 atoms whose images lie 10.9 Å apart. There, at one mean-value k-point, away from Γ, VASP relaxed ten defect structures with PBEsol, and then, with r²SCAN+rVV10, the best at each charge that the defect held. A relaxation stops, often at its first step in the second functional, once it is predicted to gain under 4 meV more in the first or 8 meV in the second, and that gain is counted. One that runs out of steps may have up to 50 meV left. The size correction (after Kumagai and Oba) uses a static permittivity of 4 to 32 by axis.", "Only the nearest neighbours are listed, so longer bonds may be left out.", "The remaining notes are on the crystal's structure and ground state.", "The gap in r²SCAN+rVV10 is typically 20 to 30% too narrow, by our tests."], "caution": "Some of these results are doubtful; see the notes after them.", "values": {"host_band_gap_eV": 1.88, "stable_charges": [1, -1], "further_charges_may_be_stable": true, "transition_levels": [{"charges": "+1/-1", "above_valence_band_eV": 0.13, "below_conduction_band_eV": 1.75}]}, "structure": {"cell": {"a": 3.63, "c": 12.9}, "sites": [["Hf", "2a", 0, 0, 0], ["S", "4f", "1/3", "2/3", 0.1114]], "relaxed_in": "r²SCAN+rVV10", "starting_structure": "a calculated one from the Alexandria database"}, "ground_state": {"method": "r²SCAN+rVV10", "program": "our DFT code", "energy_above_hull_meV_per_atom": 26, "magnetic_order": "none"}, "notes_on_the_results": {"notes": ["VASP then ran HSE06 on four of the defect's structures and on the perfect cell, with the atoms held. Those are the states that were stable in r²SCAN or might become so, and the hybrid hasn't tested any other charge. The valence-band top is the perfect cell's highest level, moved by r²SCAN's step from its k-point to the true top, and the gap of 1.9 eV is HSE06's by our DFT code. These values leave out spin–orbit coupling, which narrows the ground state's gap by 0.03 eV.", "As the Fermi level rises through the gap, the defect's charge goes from +1 to −1. (+1/−1) lies 0.13 eV above the valence-band top and 1.75 eV below the conduction-band bottom. It takes more than one electron at once, but there the charge 0 lies 0.08 eV higher, so near that a negative U isn't shown.", "Counting from the valence-band top, the study from r²SCAN+rVV10's energies, in the same gap, has (0/−1) at 0.11 eV. That study's energy at a charge of 0 isn't plain r²SCAN's, whose self-interaction tends to spread a carrier. The trapped hole's energy is taken from its orbital, as calculated in the same structure without that carrier.", "At a charge of −1, it has 3 Hf at 2.04 Å, where S had 3 Hf at 2.54 Å, and lies 0.6 Å off the site. At a charge of +1, it has 1 S at 1.86 Å and 3 Hf at 2.10 to 2.46 Å, where S had 3 Hf at 2.54 Å, and lies 1.4 Å off the site.", "No starting structure put a second hole into the first one's distortion, so a state with two may lie lower than any here, which would deepen its level or add one.", "The remaining notes are on the crystal's structure and ground state.", "The crystal lies 26 meV per atom above another structure of this formula, in space group P-3m1."]}, "run_times": {"this_property": ["Our DFT code, r²SCAN single point, 2 runs (6 atoms): 3 s (98 k-points) and 3 s (300 k-points) on 4 vCPUs (AMD EPYC).", "Our DFT code, r²SCAN single point with band energies, 3 runs (6 atoms): from 4 s (98 k-points, bands at 35 k-points) to 8 s (192 k-points, bands at 4 k-points) on 4 vCPUs (AMD EPYC), summing to 17 s.", "Our DFT code, HSE06 single point with band energies (6 atoms, 192 k-points, bands at 1 k-point): 39 s on 16 vCPUs (AMD EPYC).", "Our DFT code, r²SCAN DFPT Γ-point phonons, permittivity and Born charges with their ground state (6 atoms, 192 k-points, 576-point k-mesh for the density and further k-points of its own for the field's response): 39 s on 16 vCPUs (AMD EPYC).", "pydefect, finite-size charge corrections, 18 runs: 2 to 3 s each on 4 vCPUs, summing to 41 s.", "Its runs, timed or not, include those on the perfect crystal, and the semilocal search for the defect's structures."]}}